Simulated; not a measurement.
{"series": "On MgF₂(110), one Mg atom takes one NH₂ after another", "what_changes": "their number", "about": "These values are gathered from the members' own records, and the series may have further members that aren't given here. A pair of members is compared in the methods that have both. The methods disagree on it if two put it in opposite orders, each by more than any stated margin, and it's otherwise too close to tell if one is within that margin. Signs are counted likewise. A percentage is null where the mean size is within the margin. Agreement between methods doesn't show that they're right.", "quantities": [{"quantity": "the energy to take up the last ligand from its acid, in eV", "methods_and_checks": ["A model of a step in thermal atomic layer etching. Materials and reagents are varied systematically, so this pair needn't be a known or workable etch. Each value is the energy of its equation's right side less the left, so a large positive one is a very unfavourable step. What isn't in square brackets is a gas. Each gas is the one written molecule, though some would condense or form dimers, as those of Al and Ga do strongly. Plane-wave PAW DFT, with no zero-point terms. Learned potentials proposed the structures, r²SCAN+rVV10 converged them, and any other method is a single point on those. RPBE has no dispersion term, so can put a state that dispersion binds, as it does a large adsorbed molecule, far too high. This sort missed our check against the temperatures at which chlorosilanes and TiCl₄ begin to etch fluoride powders, which tests only an order. Over 17 cases, the energy of an atom's whole removal from one flat face in r²SCAN+rVV10 put 28 of 38 like pairs (74%) in the measured order, where the mark was 75% and chance gives 50%. Those cases rest on seven slabs, and no other ligand or sort of surface was tested. With two or more ligands on the atom, one search alone can miss a far lower form. "], "members": [{"member": "1", "note": "[surface] + NH₃ → [Mg with 1 NH₂] + HF. By a learned potential, the surface with 1 NH₂ on its Mg atom and 1 F fewer is metastable by about 0.3 eV.", "r²SCAN+rVV10": 1.84, "HSE06-D3(BJ)": 1.77, "rev-vdW-DF2": 1.74, "RPBE": 1.87, "ωB97M-V": 1.76}, {"member": "2", "note": "[Mg with 1 NH₂] + NH₃ → [Mg with 2 NH₂] + HF. By a learned potential, the surface with 1 NH₂ on its Mg atom and 1 F fewer is metastable by about 0.3 eV.", "r²SCAN+rVV10": 1.83, "HSE06-D3(BJ)": 1.72, "rev-vdW-DF2": 1.81, "RPBE": 2.0, "ωB97M-V": 1.78}], "agreement": {"margin": 0.03, "all methods but RPBE": {"on_each_member's_sign": {"agree": 2, "disagree": 0}, "on_each_pair's_order": {"agree": 0, "disagree": 1}}, "all methods": {"on_each_member's_sign": {"agree": 2, "disagree": 0}, "on_each_pair's_order": {"agree": 0, "disagree": 1}}, "HSE06-D3(BJ) against r²SCAN+rVV10": {"on_each_member's_sign": {"agree": 2, "disagree": 0}, "on_each_pair's_order": {"agree": 0, "disagree": 0, "too_close_to_tell": 1}, "mean_difference": -0.09, "mean_absolute_difference_as_percent_of_the_mean_size": 4.9, "mean_absolute_difference_in_changes_between_members_as_percent_of_their_mean_size": null}, "rev-vdW-DF2 against r²SCAN+rVV10": {"on_each_member's_sign": {"agree": 2, "disagree": 0}, "on_each_pair's_order": {"agree": 0, "disagree": 0, "too_close_to_tell": 1}, "mean_difference": -0.06, "mean_absolute_difference_as_percent_of_the_mean_size": 3.3, "mean_absolute_difference_in_changes_between_members_as_percent_of_their_mean_size": null}, "ωB97M-V against r²SCAN+rVV10": {"on_each_member's_sign": {"agree": 2, "disagree": 0}, "on_each_pair's_order": {"agree": 0, "disagree": 0, "too_close_to_tell": 1}, "mean_difference": -0.065, "mean_absolute_difference_as_percent_of_the_mean_size": 3.5, "mean_absolute_difference_in_changes_between_members_as_percent_of_their_mean_size": null}, "RPBE against r²SCAN+rVV10": {"on_each_member's_sign": {"agree": 2, "disagree": 0}, "on_each_pair's_order": {"agree": 0, "disagree": 0, "too_close_to_tell": 1}, "mean_difference": 0.1, "mean_absolute_difference_as_percent_of_the_mean_size": 5.4, "mean_absolute_difference_in_changes_between_members_as_percent_of_their_mean_size": null}}}, {"quantity": "the energy for the atom to leave with its ligands, in eV", "methods_and_checks": ["A model of a step in thermal atomic layer etching. Materials and reagents are varied systematically, so this pair needn't be a known or workable etch. Each value is the energy of its equation's right side less the left, so a large positive one is a very unfavourable step. What isn't in square brackets is a gas. Each gas is the one written molecule, though some would condense or form dimers, as those of Al and Ga do strongly. Plane-wave PAW DFT, with no zero-point terms. Learned potentials proposed the structures, r²SCAN+rVV10 converged them, and any other method is a single point on those. RPBE has no dispersion term, so can put a state that dispersion binds, as it does a large adsorbed molecule, far too high. This sort missed our check against the temperatures at which chlorosilanes and TiCl₄ begin to etch fluoride powders, which tests only an order. Over 17 cases, the energy of an atom's whole removal from one flat face in r²SCAN+rVV10 put 28 of 38 like pairs (74%) in the measured order, where the mark was 75% and chance gives 50%. Those cases rest on seven slabs, and no other ligand or sort of surface was tested. With two or more ligands on the atom, one search alone can miss a far lower form. "], "members": [{"member": "1", "note": "[Mg with 1 NH₂] → [vacancy] + MgF(NH₂). By a learned potential, the surface with 1 NH₂ on its Mg atom and 1 F fewer is metastable by about 0.3 eV. In r²SCAN+rVV10 the vacancy can heal by 1.0 eV.", "r²SCAN+rVV10": 5.69, "HSE06-D3(BJ)": 5.44, "rev-vdW-DF2": 4.97, "RPBE": 3.79, "ωB97M-V": 5.47}, {"member": "2", "note": "[Mg with 2 NH₂] → [vacancy] + Mg(NH₂)₂. By a learned potential, the surface with 2 NH₂ on its Mg atom and 2 F fewer is metastable by about 0.3 eV. In r²SCAN+rVV10 the vacancy can heal by 1.0 eV.", "r²SCAN+rVV10": 5.22, "HSE06-D3(BJ)": 5.02, "rev-vdW-DF2": 4.48, "RPBE": 3.13, "ωB97M-V": 5.0}], "agreement": {"margin": 0.03, "all methods but RPBE": {"on_each_member's_sign": {"agree": 2, "disagree": 0}, "on_each_pair's_order": {"agree": 1, "disagree": 0}}, "all methods": {"on_each_member's_sign": {"agree": 2, "disagree": 0}, "on_each_pair's_order": {"agree": 1, "disagree": 0}}, "HSE06-D3(BJ) against r²SCAN+rVV10": {"on_each_member's_sign": {"agree": 2, "disagree": 0}, "on_each_pair's_order": {"agree": 1, "disagree": 0}, "mean_difference": -0.225, "mean_absolute_difference_as_percent_of_the_mean_size": 4.1, "mean_absolute_difference_in_changes_between_members_as_percent_of_their_mean_size": 10.6}, "rev-vdW-DF2 against r²SCAN+rVV10": {"on_each_member's_sign": {"agree": 2, "disagree": 0}, "on_each_pair's_order": {"agree": 1, "disagree": 0}, "mean_difference": -0.73, "mean_absolute_difference_as_percent_of_the_mean_size": 13.4, "mean_absolute_difference_in_changes_between_members_as_percent_of_their_mean_size": 4.3}, "ωB97M-V against r²SCAN+rVV10": {"on_each_member's_sign": {"agree": 2, "disagree": 0}, "on_each_pair's_order": {"agree": 1, "disagree": 0}, "mean_difference": -0.22, "mean_absolute_difference_as_percent_of_the_mean_size": 4.0, "mean_absolute_difference_in_changes_between_members_as_percent_of_their_mean_size": 0.0}, "RPBE against r²SCAN+rVV10": {"on_each_member's_sign": {"agree": 2, "disagree": 0}, "on_each_pair's_order": {"agree": 1, "disagree": 0}, "mean_difference": -2.0, "mean_absolute_difference_as_percent_of_the_mean_size": 36.6, "mean_absolute_difference_in_changes_between_members_as_percent_of_their_mean_size": 40.4}}}, {"quantity": "the energy of the whole removal from this site, in eV", "methods_and_checks": ["A model of a step in thermal atomic layer etching. Materials and reagents are varied systematically, so this pair needn't be a known or workable etch. Each value is the energy of its equation's right side less the left, so a large positive one is a very unfavourable step. What isn't in square brackets is a gas. Each gas is the one written molecule, though some would condense or form dimers, as those of Al and Ga do strongly. Plane-wave PAW DFT, with no zero-point terms. Learned potentials proposed the structures, r²SCAN+rVV10 converged them, and any other method is a single point on those. RPBE has no dispersion term, so can put a state that dispersion binds, as it does a large adsorbed molecule, far too high. This sort missed our check against the temperatures at which chlorosilanes and TiCl₄ begin to etch fluoride powders, which tests only an order. Over 17 cases, the energy of an atom's whole removal from one flat face in r²SCAN+rVV10 put 28 of 38 like pairs (74%) in the measured order, where the mark was 75% and chance gives 50%. Those cases rest on seven slabs, and no other ligand or sort of surface was tested. With two or more ligands on the atom, one search alone can miss a far lower form. "], "members": [{"member": "1", "note": "[surface] + NH₃ → [vacancy] + MgF(NH₂) + HF. In r²SCAN+rVV10 the vacancy can heal by 1.0 eV.", "r²SCAN+rVV10": 7.53, "HSE06-D3(BJ)": 7.21, "rev-vdW-DF2": 6.71, "RPBE": 5.67, "ωB97M-V": 7.22}, {"member": "2", "note": "[surface] + 2 NH₃ → [vacancy] + Mg(NH₂)₂ + 2 HF. In r²SCAN+rVV10 the vacancy can heal by 1.0 eV.", "r²SCAN+rVV10": 8.88, "HSE06-D3(BJ)": 8.51, "rev-vdW-DF2": 8.04, "RPBE": 7.0, "ωB97M-V": 8.54}], "agreement": {"margin": 0.03, "all methods but RPBE": {"on_each_member's_sign": {"agree": 2, "disagree": 0}, "on_each_pair's_order": {"agree": 1, "disagree": 0}}, "all methods": {"on_each_member's_sign": {"agree": 2, "disagree": 0}, "on_each_pair's_order": {"agree": 1, "disagree": 0}}, "HSE06-D3(BJ) against r²SCAN+rVV10": {"on_each_member's_sign": {"agree": 2, "disagree": 0}, "on_each_pair's_order": {"agree": 1, "disagree": 0}, "mean_difference": -0.345, "mean_absolute_difference_as_percent_of_the_mean_size": 4.2, "mean_absolute_difference_in_changes_between_members_as_percent_of_their_mean_size": 3.7}, "rev-vdW-DF2 against r²SCAN+rVV10": {"on_each_member's_sign": {"agree": 2, "disagree": 0}, "on_each_pair's_order": {"agree": 1, "disagree": 0}, "mean_difference": -0.83, "mean_absolute_difference_as_percent_of_the_mean_size": 10.1, "mean_absolute_difference_in_changes_between_members_as_percent_of_their_mean_size": 1.5}, "ωB97M-V against r²SCAN+rVV10": {"on_each_member's_sign": {"agree": 2, "disagree": 0}, "on_each_pair's_order": {"agree": 1, "disagree": 0}, "mean_difference": -0.325, "mean_absolute_difference_as_percent_of_the_mean_size": 4.0, "mean_absolute_difference_in_changes_between_members_as_percent_of_their_mean_size": 2.2}, "RPBE against r²SCAN+rVV10": {"on_each_member's_sign": {"agree": 2, "disagree": 0}, "on_each_pair's_order": {"agree": 1, "disagree": 0}, "mean_difference": -1.87, "mean_absolute_difference_as_percent_of_the_mean_size": 22.8, "mean_absolute_difference_in_changes_between_members_as_percent_of_their_mean_size": 1.5}}}, {"quantity": "the energy of the whole removal from the bulk crystal, in eV", "methods_and_checks": ["A model of a step in thermal atomic layer etching. Materials and reagents are varied systematically, so this pair needn't be a known or workable etch. Each value is the energy of its equation's right side less the left, so a large positive one is a very unfavourable step. What isn't in square brackets is a gas. Each gas is the one written molecule, though some would condense or form dimers, as those of Al and Ga do strongly. Plane-wave PAW DFT, with no zero-point terms. Learned potentials proposed the structures, r²SCAN+rVV10 converged them, and any other method is a single point on those. RPBE has no dispersion term, so can put a state that dispersion binds, as it does a large adsorbed molecule, far too high. This sort missed our check against the temperatures at which chlorosilanes and TiCl₄ begin to etch fluoride powders, which tests only an order. Over 17 cases, the energy of an atom's whole removal from one flat face in r²SCAN+rVV10 put 28 of 38 like pairs (74%) in the measured order, where the mark was 75% and chance gives 50%. Those cases rest on seven slabs, and no other ligand or sort of surface was tested. With two or more ligands on the atom, one search alone can miss a far lower form. "], "members": [{"member": "1", "note": "[Mg's share of the crystal] + NH₃ → MgF(NH₂) + HF.", "r²SCAN+rVV10": 5.69, "HSE06-D3(BJ)": 5.49, "rev-vdW-DF2": 5.11, "RPBE": 4.33, "ωB97M-V": 5.45}, {"member": "2", "note": "[Mg's share of the crystal] + 2 NH₃ → Mg(NH₂)₂ + 2 HF.", "r²SCAN+rVV10": 7.05, "HSE06-D3(BJ)": 6.79, "rev-vdW-DF2": 6.43, "RPBE": 5.67, "ωB97M-V": 6.76}], "agreement": {"margin": 0.03, "all methods but RPBE": {"on_each_member's_sign": {"agree": 2, "disagree": 0}, "on_each_pair's_order": {"agree": 1, "disagree": 0}}, "all methods": {"on_each_member's_sign": {"agree": 2, "disagree": 0}, "on_each_pair's_order": {"agree": 1, "disagree": 0}}, "HSE06-D3(BJ) against r²SCAN+rVV10": {"on_each_member's_sign": {"agree": 2, "disagree": 0}, "on_each_pair's_order": {"agree": 1, "disagree": 0}, "mean_difference": -0.23, "mean_absolute_difference_as_percent_of_the_mean_size": 3.6, "mean_absolute_difference_in_changes_between_members_as_percent_of_their_mean_size": 4.4}, "rev-vdW-DF2 against r²SCAN+rVV10": {"on_each_member's_sign": {"agree": 2, "disagree": 0}, "on_each_pair's_order": {"agree": 1, "disagree": 0}, "mean_difference": -0.6, "mean_absolute_difference_as_percent_of_the_mean_size": 9.4, "mean_absolute_difference_in_changes_between_members_as_percent_of_their_mean_size": 2.9}, "ωB97M-V against r²SCAN+rVV10": {"on_each_member's_sign": {"agree": 2, "disagree": 0}, "on_each_pair's_order": {"agree": 1, "disagree": 0}, "mean_difference": -0.265, "mean_absolute_difference_as_percent_of_the_mean_size": 4.2, "mean_absolute_difference_in_changes_between_members_as_percent_of_their_mean_size": 3.7}, "RPBE against r²SCAN+rVV10": {"on_each_member's_sign": {"agree": 2, "disagree": 0}, "on_each_pair's_order": {"agree": 1, "disagree": 0}, "mean_difference": -1.37, "mean_absolute_difference_as_percent_of_the_mean_size": 21.5, "mean_absolute_difference_in_changes_between_members_as_percent_of_their_mean_size": 1.5}}}]}